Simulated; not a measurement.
{"title": "SiH₂Cl* + H* → SiH₂* + HCl(g), at an atom of a step's edge and a top atom bonded to it (Si–SiH₂Cl and C–H) on otherwise H-covered 4H-SiC(000-1) with bilayer steps", "sort": "elimination from an adsorbed fragment", "process": "epitaxy on 4H-SiC from the vapour, or its doping, pretreatment or contamination", "equation": "SiH₂Cl* + H* → SiH₂* + HCl(g)", "surface": "H-covered 4H-SiC(000-1) with bilayer steps: the face that ends in C, with a strip of the top bilayer, four zigzag chains wide, that runs along ⟨11-20⟩ and repeats every eight. The slab is two atomic layers thinner between the strips. The site is at the edge that ends in atoms with one dangling bond each. At the other edge, a top atom of Si is bonded to the lower terrace, and one of C bears two H. The terraces are far narrower than an off-axis wafer's, and only one of the polytype's two sorts of bilayer is on top. Each dangling bond bears H, except at the reacting site. The site is an atom of a step's edge and a top atom bonded to it (Si and C), of which the first bears SiH₂Cl and the second H. In the equation, * marks a group on the surface.", "series": [{"series": "elimination from an adsorbed fragment, as the site changes (reaction: SiH₂Cl* + H* → SiH₂* + HCl(g); crystal: 4H-SiC; face: (000-1) with bilayer steps; cover of the other sites: H)", "what_changes": "the site", "here": "at an atom of a step's edge and a top atom bonded to it (Si–SiH₂Cl and C–H)"}, {"series": "elimination from an adsorbed fragment, as the reaction changes (crystal: 4H-SiC; face: (000-1) with bilayer steps; cover of the other sites: H; site: an atom of a step's edge and a top atom bonded to it)", "what_changes": "the reaction", "here": "SiH₂Cl* + H* → SiH₂* + HCl(g), at an atom of a step's edge and a top atom bonded to it (Si–SiH₂Cl and C–H)"}, {"series": "elimination from an adsorbed fragment, as the face changes (reaction: SiH₂Cl* + H* → SiH₂* + HCl(g); crystal: 4H-SiC; cover of the other sites: H; site: an atom of a step's edge and a top atom bonded to it)", "what_changes": "the face", "here": "(000-1) with bilayer steps, at an atom of a step's edge and a top atom bonded to it (Si–SiH₂Cl and C–H)"}], "method": {"slab": "The slab has 6 atomic layers, and was built at the bulk's r²SCAN+rVV10 lattice constants. Its lowest two layers are held, as is the underside's ending of H. The top's reconstruction and cover were chosen, and weren't tested against others. For this record DFT relaxed all but the 96 held atoms of the slab's 235 (Si₈₁C₈₀H₇₃Cl), in a periodic cell of 12.30 by 21.30 Å at 90° (2.62 nm²) that is 22.5 Å high.", "dft": "Plane-wave PAW DFT in our DFT code, with a cutoff of 510 eV (around which the plane waves fade out), the single k-point (0.25, 0.25), Gaussian smearing of 0.02 eV and a dipole correction. Each gas is one molecule in a box, at the same cutoff. Structures were converged on r²SCAN+rVV10's own forces, to 0.03 eV/Å unless a doubt says otherwise, by our optimiser, in which a learned potential only chooses the next point. Each energy is then a single point with a search for lower electronic states, magnetic ones included. The values in HSE06-D3(BJ), rev-vdW-DF2, RPBE and ωB97M-V are such single points on r²SCAN+rVV10's structures, and not those methods' own minima or saddles. RPBE has no dispersion term, so can put a state that dispersion binds, as it does a large adsorbed molecule, far too high.", "search": "Paths were searched with the potential PET-MAD (PET-MAD-S 1.6, learned from r²SCAN without spin), with D3(BJ) added. From 2 choices of reacting atoms it relaxed 95 poses with the bonds half made, tried to climb from 2 of them to saddles, and drove the bonds from 10 other starts, and found 12 paths, repeats included. The choices were of these sorts: the group's Cl leaves with the other site's H; the group's Cl leaves with the other site's H, and its Si atom bonds to that site. 5 of the lowest paths were then tried in DFT. The record gives one that runs downhill from the gas if there is one, and otherwise the lowest, preferring those without side reactions. Each saddle has a negative curvature in DFT, and was followed down on both sides. A lower path, or another reaction altogether, may exist.", "clusters": "A value “on a cluster” is the slab's in ωB97M-V, plus the named method's less ωB97M-V's on C3H15ClSi4, which is cut from each structure around the reacting atoms, with H on its 10 cut bonds. A gas is its own cluster. Those runs are our DFT code's, all-electron and scalar-relativistic, with the functionals in x2c-TZVPPall with added diffuse functions, and with no counterpoise correction. CCSD(T) is on restricted Hartree–Fock orbitals, with a frozen core and frozen natural orbitals, in x2c-TZVPPall, and MP2 adds the step to x2c-QZVPPall with diffuse functions, without extrapolating. Whatever the cluster leaves out, such as most of a molecule's binding by dispersion, stays the hybrid's. As a test of the cut, the change from r²SCAN+rVV10 to ωB97M-V in the barrier differs by 0.02 eV between cluster and slab, or 1% of that value.", "zero_point_terms": "They are harmonic, from the vibrations of 10 atoms at and around the reacting bonds, with all the others held. Each is for r²SCAN+rVV10's own states, and needn't suit a method whose value is between others."}, "known_errors": ["This sort of step hasn't been checked against measurements. Where 17 of our saddles' energies from the gas were set against experiments, mostly for small molecules on silicon and metals, r²SCAN+rVV10 was off by 0.38 eV on average (70% of their mean size), and too low in 16. On the same structures the error was 0.30 eV (55%) in rev-vdW-DF2, 0.28 eV (51%) in RPBE.", "In 94 random steps of this kind, a second search with two to four times the tries found a path more than 0.1 eV lower, or one with no barrier, in 6, where barriers averaged 1.0 eV. Six slower ones hadn't ended, and neither search can find a mechanism that wasn't among its routes.", "On our structures, mostly of non-metals, VASP's single points repeated 133 of r²SCAN+rVV10's barriers to 0.008 eV on average (1% of their mean size), and 159 reaction energies to 0.012 eV (1%). A finer k-mesh moved such values by under 0.01 eV on average (under 1%), and by 0.17 eV at most.", "Energies are electronic ones, extrapolated to no smearing, with no zero-point, thermal or entropy terms and no spin–orbit coupling. They hold for this slab and coverage, and the slab's size wasn't varied for this case."], "reacting_bonds": {"site_and_mechanism": "the group's Cl leaves with the other site's H, and its Si atom bonds to that site", "bonds_to_form": ["Cl233–H231", "Si232–C2"], "bonds_to_break": ["Si232–Cl233", "C2–H231"]}, "outcome": "One saddle was found on the path. The path's largest rise is from the surface before the step to the products apart.", "values": [{"quantity": "barrier", "definition": "The energy of the saddle less that of the surface before the step.", "eV": {"r²SCAN+rVV10": 2.85, "CCSD(T) on a cluster": 3.09, "HSE06-D3(BJ)": 2.88, "rev-vdW-DF2": 2.75, "RPBE": 2.77, "ωB97M-V": 3.01}, "agreement": "The slab's 4 methods with dispersion span 0.26 eV, or 9% of r²SCAN+rVV10's value.", "zero_point_term_to_add_eV": {"r²SCAN+rVV10": -0.1}}, {"quantity": "reverse barrier", "definition": "The energy of the saddle less that of the path's end.", "eV": {"r²SCAN+rVV10": 0.15, "CCSD(T) on a cluster": 0.29, "HSE06-D3(BJ)": 0.15, "rev-vdW-DF2": 0.15, "RPBE": 0.19, "ωB97M-V": 0.2}, "agreement": "The slab's 4 methods with dispersion span 0.05 eV, or 33% of r²SCAN+rVV10's value.", "zero_point_term_to_add_eV": {"r²SCAN+rVV10": 0.02}}, {"quantity": "largest rise", "definition": "Each method's own largest rise from one state to a later one, between the reactants and the products, among the states that it calculated. In r²SCAN+rVV10 it's from the surface before the step to the products apart.", "eV": {"r²SCAN+rVV10": 3.01, "CCSD(T) on a cluster": 3.09, "HSE06-D3(BJ)": 3.08, "rev-vdW-DF2": 2.9, "RPBE": 2.77, "ωB97M-V": 3.08}, "agreement": "The slab's 4 methods with dispersion span 0.18 eV, or 6% of r²SCAN+rVV10's value.", "zero_point_term_to_add_eV": {"r²SCAN+rVV10": -0.15}}, {"quantity": "reaction energy", "definition": "The energy of the products apart less that of the surface before the step. It's negative where the step releases energy. The surface after was relaxed from this path's end, and may not be in its lowest form.", "eV": {"r²SCAN+rVV10": 3.01, "CCSD(T) on a cluster": 3.06, "HSE06-D3(BJ)": 3.08, "rev-vdW-DF2": 2.9, "RPBE": 2.53, "ωB97M-V": 3.08}, "agreement": "The slab's 4 methods with dispersion agree on the sign, and span 0.18 eV, or 6% of r²SCAN+rVV10's value. RPBE, without dispersion, has the same sign as r²SCAN+rVV10.", "zero_point_term_to_add_eV": {"r²SCAN+rVV10": -0.15}}, {"quantity": "reaction energy before anything leaves", "definition": "The energy of the path's end less that of the surface before the step.", "eV": {"r²SCAN+rVV10": 2.7, "CCSD(T) on a cluster": 2.8, "HSE06-D3(BJ)": 2.73, "rev-vdW-DF2": 2.61, "RPBE": 2.58, "ωB97M-V": 2.81}, "agreement": "The slab's 4 methods with dispersion agree on the sign, and span 0.20 eV, or 7% of r²SCAN+rVV10's value. RPBE, without dispersion, has the same sign as r²SCAN+rVV10.", "zero_point_term_to_add_eV": {"r²SCAN+rVV10": -0.11}}, {"quantity": "desorption energy of what leaves", "definition": "The energy of the products apart less that of the path's end. It includes the surface's relaxation afterwards, and no barrier to it was searched for.", "eV": {"r²SCAN+rVV10": 0.31, "CCSD(T) on a cluster": 0.25, "HSE06-D3(BJ)": 0.35, "rev-vdW-DF2": 0.29, "RPBE": -0.05, "ωB97M-V": 0.27}, "agreement": "The slab's 4 methods with dispersion agree on the sign, and span 0.08 eV, or 26% of r²SCAN+rVV10's value. RPBE, without dispersion, has the opposite sign to r²SCAN+rVV10.", "zero_point_term_to_add_eV": {"r²SCAN+rVV10": -0.04}}], "rate_constants": {"about": "log₁₀ of rates in s⁻¹ over one saddle at one site, by harmonic transition-state theory. Each takes its method's energies, and r²SCAN+rVV10's quantum vibrations of the atoms that the zero-point terms cover, with those under 50 cm⁻¹ raised to that. The spread is that of the methods with dispersion. It isn't the whole error, since tunnelling, other paths, anharmonic motion and the other atoms' entropy are left out. None is given where a barrier is too low for the theory, or from a molecule that the method binds by under 3kT. They haven't been checked against measurements, and aren't rates of growth or etching.", "tables": [{"of": "From the surface before the step over the saddle. The products lie above this saddle, so the whole step can be far slower.", "rates": [{"celsius": 1100, "log10_per_second": {"r²SCAN+rVV10": 2.6, "CCSD(T) on a cluster": 1.7, "HSE06-D3(BJ)": 2.5, "rev-vdW-DF2": 3.0, "RPBE": 2.9, "ωB97M-V": 2.0}, "spread_in_decades": 1.3}, {"celsius": 1350, "log10_per_second": {"r²SCAN+rVV10": 4.2, "CCSD(T) on a cluster": 3.4, "HSE06-D3(BJ)": 4.1, "rev-vdW-DF2": 4.5, "RPBE": 4.4, "ωB97M-V": 3.7}, "spread_in_decades": 1.1}, {"celsius": 1600, "log10_per_second": {"r²SCAN+rVV10": 5.4, "CCSD(T) on a cluster": 4.7, "HSE06-D3(BJ)": 5.3, "rev-vdW-DF2": 5.6, "RPBE": 5.6, "ωB97M-V": 4.9}, "spread_in_decades": 0.9}]}]}, "notes": ["C2–H231 parted between intermediate 1 and the path's end, along a rough scan that rose by 0.01 eV at most and stayed below the highest saddle.", "Where two minima follow each other on the path, the saddle between them wasn't located. They can differ in conformation or in bonding."], "states": {"about": "All of these are r²SCAN+rVV10's, unless a key names another method. An atom's number is its place in the cell, and a bonded neighbour is any atom within about 1.3 times the sum of the covalent radii, which at a saddle can be a mere contact. Energies count from the surface before the step, with any arriving gas far away. An imaginary wavenumber is from DFT's curvature along a direction that the optimiser's model gave, so its size is a lower limit. Stiff vibrations are the harmonic ones above 1300 cm⁻¹, of the atoms around the reacting bonds alone. Bader's charges are left out where their basins were doubtful, and on a slab with covalent bonds between like atoms, where their signs can mislead. Löwdin's are on another scale, and are too positive by the electrons that their orbitals miss, as their mean shows. A slab's gap and edges are those of the whole thin slab at its k-points, surface states and underside included, so they aren't the material's own. Those points omit Γ, so they can overstate even the slab's gap, and serve only to compare states. Where a molecule has no bound empty level, its LUMO is a state of its box. The dipole is the whole cell's, and is positive where its positive end is on top.", "in_order": [{"state": "the surface before the step", "is": "a minimum", "energy_eV": 0.0, "lengths_Å": {"Cl233–H231": 3.05, "Si232–C2": 3.35, "Si232–Cl233": 2.09, "C2–H231": 1.1}, "stiff_vibrations_per_cm": [2146, 2198, 2204, 3014], "bonded_neighbours_Å": {"C2": "H231 1.10, Si18 1.87, Si19 1.87, Si22 1.88", "H231": "C2 1.10", "Si232": "H234 1.49, H235 1.49, Cl233 2.09, Si19 2.39", "Cl233": "Si232 2.09"}, "bader_charges_e": {"C2": -2.2, "H231": 0.03, "Si232": 1.81, "Cl233": -0.79}, "loewdin_charges_e": {"C2": -0.95, "H231": 0.21, "Si232": 0.54, "Cl233": -0.29, "mean of all atoms": 0.04}, "gap_eV": {"r²SCAN+rVV10": 3.28, "HSE06-D3(BJ)": 3.88}, "band_edges_from_the_vacuum_eV": {"r²SCAN+rVV10": {"highest_filled": -4.79, "lowest_empty": -1.51}, "HSE06-D3(BJ)": {"highest_filled": -5.19, "lowest_empty": -1.31}}, "dipole_e_Å": 2.13}, {"state": "the path's start", "is": "a minimum", "energy_eV": 0.0, "lengths_Å": {"Cl233–H231": 3.03, "Si232–C2": 3.34, "Si232–Cl233": 2.09, "C2–H231": 1.1}}, {"state": "the saddle", "is": "a saddle", "energy_eV": 2.85, "lengths_Å": {"Cl233–H231": 1.92, "Si232–C2": 2.01, "Si232–Cl233": 2.92, "C2–H231": 1.17}, "angles_deg": {"Si232–Cl233–H231": 45, "C2–H231–Cl233": 158, "Cl233–Si232–C2": 74, "H231–C2–Si232": 77}, "imaginary_wavenumber_per_cm": 80, "stiff_vibrations_per_cm": [2000, 2175, 2256, 2308], "bonded_neighbours_Å": {"C2": "H231 1.17, Si18 1.91, Si22 1.93, Si19 1.98, Si232 2.01", "H231": "C2 1.17", "Si232": "H234 1.47, H235 1.47, C2 2.01, Si19 2.24", "Cl233": "none"}, "loewdin_charges_e": {"C2": -0.96, "H231": 0.25, "Si232": 0.66, "Cl233": -0.63, "mean of all atoms": 0.04}, "gap_eV": {"r²SCAN+rVV10": 3.24, "HSE06-D3(BJ)": 3.84}, "dipole_e_Å": 1.34}, {"state": "intermediate 1", "is": "a minimum", "energy_eV": 2.81, "lengths_Å": {"Cl233–H231": 1.76, "Si232–C2": 2.0, "Si232–Cl233": 3.3, "C2–H231": 1.25}}, {"state": "the path's end", "is": "a minimum", "energy_eV": 2.7, "lengths_Å": {"Cl233–H231": 1.32, "Si232–C2": 1.93, "Si232–Cl233": 3.5, "C2–H231": 2.08}, "stiff_vibrations_per_cm": [2152, 2179, 2238, 2336], "bonded_neighbours_Å": {"C2": "Si18 1.88, Si22 1.89, Si19 1.91, Si232 1.93", "H231": "Cl233 1.32", "Si232": "H234 1.48, H235 1.49, C2 1.93, Si19 2.24", "Cl233": "H231 1.32"}, "loewdin_charges_e": {"C2": -1.0, "H231": 0.23, "Si232": 0.5, "Cl233": -0.24, "mean of all atoms": 0.04}, "gap_eV": {"r²SCAN+rVV10": 3.21, "HSE06-D3(BJ)": 3.81}, "dipole_e_Å": 2.0}, {"state": "the surface after the step", "is": "a minimum", "lengths_Å": {"Si232–C2": 1.89}, "stiff_vibrations_per_cm": [2143, 2154, 2218], "bonded_neighbours_Å": {"C2": "Si22 1.86, Si18 1.87, Si19 1.89, Si232 1.89", "Si232": "H234 1.48, H235 1.49, C2 1.89, Si19 2.26"}, "bader_charges_e": {"C2": -2.92, "Si232": 1.99}, "loewdin_charges_e": {"C2": -1.0, "Si232": 0.51, "mean of all atoms": 0.04}, "gap_eV": {"r²SCAN+rVV10": 3.09, "HSE06-D3(BJ)": 3.69}, "band_edges_from_the_vacuum_eV": {"r²SCAN+rVV10": {"highest_filled": -4.56, "lowest_empty": -1.47}, "HSE06-D3(BJ)": {"highest_filled": -4.94, "lowest_empty": -1.24}}, "dipole_e_Å": 2.32}, {"state": "the leaving gas", "is": "a molecule of HCl", "lengths_Å": {"Cl233–H231": 1.28}, "stiff_vibrations_per_cm": [2971], "bonded_neighbours_Å": {"H231": "Cl233 1.28", "Cl233": "H231 1.28"}, "bader_charges_e": {"H231": 0.29, "Cl233": -0.29}, "loewdin_charges_e": {"H231": 0.28, "Cl233": -0.19, "mean of all atoms": 0.05}, "homo_lumo_gap_eV": {"r²SCAN+rVV10": 7.77, "HSE06-D3(BJ)": 8.29}}]}, "structures": {"about": "Positions in Å of the reacting groups and the atoms that hold them, with the vacuum along +z. The slab is periodic in its plane, so two bonded atoms may be printed a cell apart. The minima and saddles are r²SCAN+rVV10's.", "the path's start": "C2 4.60 9.74 13.13; Si18 3.07 8.88 12.51; Si19 6.15 8.87 12.54; Si22 4.61 11.52 12.52; H231 4.60 9.75 14.22; Si232 6.14 6.86 13.83; Cl233 6.11 7.64 15.78; H234 4.96 5.97 13.76; H235 7.34 5.98 13.79", "the saddle": "C2 4.56 9.72 13.20; Si18 3.02 8.87 12.47; Si19 6.22 8.88 12.50; Si22 4.61 11.53 12.53; H231 4.26 10.10 14.27; Si232 5.22 8.26 14.41; Cl233 3.59 10.02 16.07; H234 4.24 7.23 14.76; H235 6.13 8.70 15.49", "the path's end": "C2 4.59 9.72 13.20; Si18 3.06 8.89 12.48; Si19 6.17 8.93 12.48; Si22 4.60 11.51 12.59; H231 4.00 10.47 15.05; Si232 5.21 8.36 14.42; Cl233 3.62 10.87 16.25; H234 4.15 7.44 14.90; H235 6.01 8.83 15.58"}, "run_times": ["relaxations with the learned potential PET-MAD and D3(BJ) (235 atoms): 74 s on 8 vCPUs (Intel Xeon).", "search for the step's paths with the learned potential PET-MAD and D3(BJ) (235 atoms): 3,993 s on 16 vCPUs (Intel Xeon).", "r²SCAN+rVV10 relaxation in our DFT code, with the learned potential PET-MAD choosing the steps, 2 runs (233 to 235 atoms): 99 to 123 s each on 16 vCPUs (AMD EPYC, Intel Xeon).", "r²SCAN+rVV10 single point in our DFT code, with a search for lower electronic states, 7 runs (233 to 235 atoms): 143 to 388 s each on 16 vCPUs (AMD EPYC, Intel Xeon).", "r²SCAN+rVV10 search for saddles and their ends in our DFT code, with the learned potential PET-MAD choosing the steps (235 atoms): 19,080 s on 16 vCPUs (AMD EPYC).", "r²SCAN+rVV10 relaxation of a molecule in our DFT code, with the learned potential PET-MAD choosing the steps (2 atoms): 32 s on 8 vCPUs (Intel Xeon).", "r²SCAN+rVV10 single point of a molecule in our DFT code, with a search for lower electronic states (2 atoms): 37 s on 8 vCPUs (Intel Xeon).", "rev-vdW-DF2 single point of a molecule in our DFT code, with a search for lower electronic states (2 atoms): 25 s on 8 vCPUs (Intel Xeon).", "RPBE single point of a molecule in our DFT code, with a search for lower electronic states (2 atoms): 14 s on 8 vCPUs (Intel Xeon).", "HSE06-D3(BJ) single point of a molecule in our DFT code, with a search for lower electronic states (2 atoms): 25 s on 8 vCPUs (Intel Xeon).", "ωB97M-V single point of a molecule in our DFT code, with a search for lower electronic states (2 atoms): 66 s on 8 vCPUs (Intel Xeon).", "rev-vdW-DF2 single point in our DFT code, with a search for lower electronic states (235 atoms): 218 s on 16 vCPUs (Intel Xeon).", "RPBE single point in our DFT code, with a search for lower electronic states (235 atoms): 172 s on 16 vCPUs (Intel Xeon).", "HSE06-D3(BJ) single point in our DFT code, with a search for lower electronic states (235 atoms): 780 s on 16 vCPUs (AMD EPYC).", "a run of our DFT code that needed more memory, 2 runs (233 to 235 atoms): 1,065 to 1,120 s each on 16 vCPUs (AMD EPYC).", "ωB97M-V single point in our DFT code, with a search for lower electronic states (235 atoms): 4,278 s on 32 vCPUs (Intel Xeon).", "rev-vdW-DF2 single points on 3 structures in our DFT code, with a search for lower electronic states (235 atoms): 960 s on 16 vCPUs (Intel Xeon).", "RPBE single points on 3 structures in our DFT code, with a search for lower electronic states (235 atoms): 346 s on 16 vCPUs (AMD EPYC).", "HSE06-D3(BJ) single points on 3 structures in our DFT code, with a search for lower electronic states (235 atoms): 5,656 s on 16 vCPUs (Intel Xeon).", "ωB97M-V single points on 3 structures in our DFT code, with a search for lower electronic states (235 atoms): 31,074 s on 32 vCPUs (Intel Xeon).", "r²SCAN+rVV10 force constants by finite differences in our DFT code, 4 runs (233 to 235 atoms): 604 to 1,762 s each on 16 vCPUs (AMD EPYC, AMD EPYC 9R45, Intel Xeon).", "r²SCAN+rVV10 force constants by finite differences in our DFT code (2 atoms): 56 s on 8 vCPUs (Intel Xeon).", "single points of a molecule or a capped cluster in HSE06-D3(BJ), ωB97M-V, r²SCAN+rVV10, in a triple-zeta basis, in our DFT code, 5 runs (2 to 23 atoms): 3 to 29 s each on 8 vCPUs (AMD EPYC, AMD EPYC 9755).", "CCSD(T) of a molecule or a capped cluster in a triple-zeta basis, with MP2 in a quadruple-zeta one, in our DFT code, 4 runs (21 to 23 atoms): 159 to 353 s each on 16 vCPUs (AMD EPYC, Intel Xeon).", "CCSD(T) of a molecule or a capped cluster in a triple-zeta basis, with MP2 in a quadruple-zeta one, in our DFT code (2 atoms): 3 s on 8 vCPUs (AMD EPYC 9755)."]}